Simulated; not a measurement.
{"formula": "CeMgCl6", "space_group": "C2/m", "property": "band gap", "method": {"name": "HSE06, without phonons or spin–orbit coupling, but for the values that name the coupling", "program": "dft", "known_error": "In our three tests on gaps that end in an empty f level, HSE06 without spin–orbit coupling lay 0 to 1.1 eV above the measured optical gap."}, "notes": ["HSE06's band edges were sought on its k-mesh, at points where the ground state's bands lie at or near their edges, and where its own levels pointed to a narrower gap. So a place that symmetry doesn't fix is usually taken from those bands, and is only rough.", "Coordinates of k are in the reciprocal axes of the conventional cell."], "values": {"band_gap_eV": 2.78, "gap_type": "indirect, but nearly direct", "valence_top_at": "near k = (0.57, 0, −0.59)", "conduction_bottom_at": "Γ", "least_direct_gap_eV": 2.8, "least_direct_gap_at": "near k = (0.57, 0, −0.59)", "band_gap_with_spin_orbit_eV": 2.69}, "structure": {"cell": {"a": 6.381, "b": 10.874, "c": 6.374, "beta": 107.08}, "sites": [["Ce", "2a", 0, 0, 0], ["Mg", "2d", 0, 0.5, 0.5], ["Cl", "4i", 0.2516, 0, 0.7431], ["Cl", "8j", 0.2346, 0.3408, 0.7388]], "relaxed_in": "r²SCAN+rVV10", "starting_structure": "a calculated one from the Alexandria database"}, "ground_state": {"method": "r²SCAN+rVV10", "program": "dft", "energy_above_hull_meV_per_atom": 53, "band_gap_eV": 1.49, "magnetic_order": "none"}, "notes_on_the_results": {"notes": ["The gap with spin–orbit coupling is HSE06's, less the 0.09 eV that the coupling takes from the gap in r²SCAN on this structure."]}, "run_times": {"this_property": ["HSE06 single point with band energies (8 atoms, 84 k-points, bands at 9 k-points): 2.2 min on 16 vCPUs (Intel Xeon).", "r²SCAN single point, 2 runs (8 atoms): 7 s (45 k-points) and 19 s (192 k-points) on 4 vCPUs (Intel Xeon).", "r²SCAN single point with band energies, 3 runs (8 atoms, 45 k-points): from 13 s (bands at 26 k-points) to 20 s (bands at 31 k-points) on 4 vCPUs (Intel Xeon), summing to 51 s.", "r²SCAN+SOC single point with band energies (8 atoms, 45 k-points, with a search for the band edges over many further k-points): 24 s on 16 vCPUs (Intel Xeon).", "Together these used 46 vCPU-minutes.", "Of these, the runs added for a study of the band edges with spin–orbit coupling (methods run: r²SCAN, r²SCAN+SOC) used 12 vCPU-minutes.", "A calculation may also rest on runs that weren't added for it."]}}